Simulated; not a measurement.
{"formula": "Mn3Si2Te6", "space_group": "P-31c", "property": "refractive index and optical absorption", "method": {"name": "r²SCAN+rVV10 by independent particles, moved to HSE06's gap, without excitons, local fields, phonons or spin–orbit coupling", "program": "dft", "known_error": "We have no test on magnets, and in our tests on 54 other crystals with direct gaps over 1.2 eV, it missed the refractive index measured below the gap by 3% on average."}, "notes": ["In a magnet one shift for all transitions is crude, and those within an ion's own shell, which colour many such crystals, are missing. If p, d or f levels of Te form a band edge, spin–orbit coupling mixes them, which can brighten a weak or forbidden transition, though not one that parity forbids.", "Spin–orbit coupling, which is left out, narrows the band gap by an estimated 0.07 eV, and may move the onsets by as much.", "HSE06 can hold up moments and open a false gap in a compound that is really a metal, as many with one d electron or a mixed valence are.", "The onsets share the error of HSE06's gap. In our tests on eight chalcogenides of divalent manganese, HSE06 missed the measured gap by 0.3 eV on average, and was about 1 eV too narrow in the one oxide.", "Coordinates of k are in the reciprocal axes of the conventional cell.", "The remaining notes are on the crystal's structure and ground state.", "A crystal with this formula and space group has been made, but this one began from another, predicted structure, and needn't have the same arrangement of atoms.", "Without a U, the gap in r²SCAN+rVV10 of a compound with moments on an open d shell can be several times too narrow.", "r²SCAN+rVV10 can choose the wrong magnetic order, or give one to a crystal that really has none."], "caution": "Some of these results are doubtful; see the notes after them.", "structure": {"cell": {"a": 7.08, "c": 13.991}, "sites": [["Mn", "2c", "1/3", "2/3", 0.25], ["Mn", "4f", "1/3", "2/3", 0.5081], ["Si", "4e", 0, 0, 0.1656], ["Te", "12i", 0.012, 0.3516, 0.1223]], "relaxed_in": "r²SCAN+rVV10", "starting_structure": "a calculated one from the Materials Project"}, "values": {"refractive_index_at_long_wavelengths": 3.16, "electronic_permittivity": 9.97, "refractive_index_at_589_nm": 3.91, "refractive_index_at_589_nm_by_polarisation": {"across c": 4.02, "along c": 3.7}, "birefringence_at_long_wavelengths": 0.242, "birefringence_at_589_nm": 0.313, "abbe_number": null, "onset_of_direct_absorption_at_1_per_μm_eV": 2.01, "onset_above_band_gap_eV": 0.88, "onset_of_direct_absorption_at_10_per_μm_eV": 2.26, "direct_absorption_at_589_nm_per_μm": 2.2, "efficiency_of_an_ideal_solar_cell_0.5_μm_thick_by_direct_absorption_percent": 13.2}, "ground_state": {"method": "r²SCAN+rVV10", "program": "dft", "energy_above_hull_meV_per_atom": 30, "magnetic_order": "ferrimagnetic"}, "notes_on_the_results": {"notes": ["Every transition is moved up by 0.67 eV, which makes the least direct gap 1.51 eV, as in HSE06. The band gap in HSE06 is 1.13 eV, and without a phonon or the flip of a spin nothing is absorbed between the two.", "The transition across r²SCAN+rVV10's least direct gap, at a point near k = (0.65, −0.3, 0.43), is weak: its Kane energy 2|p|²/m is 0.02 eV, as a mean over polarisations (0.03 across c and 0.00 along c). The first transition at that point whose mean Kane energy is 1 eV or more lies 0.94 eV higher.", "Direct absorption that is under 1 per μm, but can still matter in a thick piece, begins at the least direct gap of 1.51 eV.", "Up to 9 eV, the mean ε₂, smoothed by 0.1 eV, has a peak of 13 at 3.8 eV.", "Light of 589 nm lies above the direct gap, so the index there is the real part of a complex one, which we haven't tested and which can change fast with the wavelength. The mean index rises by 0.5700 from 656 to 486 nm, for an Abbe number of 5.1, which doesn't count, since the crystal absorbs at or near those wavelengths.", "Sunlight (AM1.5G) offers 43.3 mA/cm² above the band gap of 1.13 eV, of which a film 500 nm thick on a mirror, with no reflection at its front, absorbs 17.6 by direct transitions. With only the radiative loss of a perfect absorber with that gap, a film's efficiency would be 13.2%."]}, "run_times": {"this_property": ["HSE06 single point with band energies (22 atoms, 18 k-points, bands at 5 k-points, spin-polarised): 2.2 min on 32 vCPUs (Intel Xeon).", "r²SCAN+rVV10 single point with independent-particle optics (22 atoms, 108 k-points, 292 bands, k·p interpolation between the k-points, spin-polarised): 2.9 min on 16 vCPUs (Intel Xeon).", "r²SCAN+rVV10 single point with independent-particle optics (22 atoms, 108 k-points, 1 k-point for the optics, 64 empty bands, spin-polarised): 87 s on 16 vCPUs (Intel Xeon).", "Together these used 2.3 vCPU-hours."]}}